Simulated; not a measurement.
{"material": "ZnS₀.₁₂₅Te₀.₈₇₅/GaP₀.₃₁₂₅Sb₀.₆₈₇₅ on InP(110)", "family": "junctions between semiconductors of different families", "design": {"substrate": "InP", "face": "110", "first": "ZnS0.125Te0.875", "second": "GaP0.3125Sb0.6875"}, "junction": "ZnS₀.₁₂₅Te₀.₈₇₅/GaP₀.₃₁₂₅Sb₀.₆₈₇₅ on InP(110)", "substrate": "InP", "face": "110", "method": "VASP. Each layer is strained to the substrate's lattice and relaxed in r²SCAN+rVV10. Its band edges are HSE06's, plus the shift that spin–orbit coupling gives the valence edge in r²SCAN. A superlattice of the two, relaxed in r²SCAN, lines them up. An alloy's conduction edge is the centre of its lowest unfolded valley. Its valence edge comes from the centre of its cell's three top levels, split again by the standard three-band formula, with its parents' calculated splitting under this strain and the cell's own strength of spin–orbit coupling.", "check_against_measurements": {"summary": "Against 14 measured junctions between families, the barrier for holes missed by 0.38 eV on average and by up to 0.75. Ten have germanium or its tin alloy as one side, six of them from one laboratory, and all ten steps came out too large in size. Only two join a III–V to a II–VI, and both came out about 0.2 eV too small. The other two, with silicon and copper chloride, came out 0.6 eV too small, and silicon-rich layers were left out of these rules after that was seen. Ten were measured on (001), where the offset depends on the interface's make-up, and all were calculated on (110). Barriers for electrons missed by 0.34 on average, their changes were no better than predicting none, and the gaps weren't scored.", "properties": {"barrier for holes": {"bar": "missed, with values 0.38 eV off on average against a bar of 0.34, though its error in a change is 0.17 where predicting no change has 0.49", "least_change_taken_as_resolved": "0.65 eV"}}, "failed": {"barrier for electrons": "an error in a change of 0.34 eV, against a bar of 0.17 and 0.33 for predicting no change"}}, "limits": "The atoms are at rest and the interfaces abrupt. Each layer is taken as coherent and uniform, whether or not it could be grown so. This method's gaps are mostly too small, by up to about 0.3 eV in cubic III–V compounds, 0.5 in cubic II–VI ones and 0.9 in ZnO, so it can close a narrow gap that is really open. Real interfaces between families mix and dope each other, which is left out. Against the centre of the top levels in cells of 256 atoms, in r²SCAN without spin–orbit coupling, an alloy's valence edge was mostly within 0.04 eV, but up to 0.12 too low in alloys of very unlike anions, whose highest, partly localised level lay up to 0.18 above it. The small cell also mixes the valleys, so the conduction edge can lie 0.3 eV above the cell's lowest level, and is then uncertain by about 0.1.", "definition": "A barrier is the step in energy that a carrier meets in passing from the first layer into the second, as the mean of the superlattice's two interfaces. For electrons it is the second layer's conduction edge less the first's, and for holes the first layer's valence edge less the second's.", "barriers_eV": {"HSE06": {"electrons": -0.505, "holes": -0.615}, "HSE06 with spin–orbit coupling": {"electrons": -0.505, "holes": -0.56}}, "alignment_as_calculated": "of type I, with both carriers in the second layer, though its smaller barrier is near enough to zero for the method's error to change the type", "first_layer": {"material": "ZnS0.125Te0.875", "cell": "one special quasirandom structure of 32 atoms", "unstrained_a_by_Vegards_law_A": 5.997, "mean_strain_in_plane_percent": -1.87, "strain_along_growth_axis_percent": 1.48, "mean_tensile_stress_in_plane_GPa": -2.0, "mean_bond_lengths_A": {"Zn–S": 2.378, "Zn–Te": 2.61}, "band_gap_eV": {"HSE06": 2.129, "HSE06 with spin–orbit coupling": 1.898}, "HSE06_valleys_above_conduction_edge_eV": {"Γ": [0.0], "L": [0.67, 0.71, 0.41, 0.37], "X": [0.8, 0.79, 0.48], "Δ": [0.79, 0.78, 0.54]}, "splitting_of_top_two_valence_bands_from_its_parents_under_this_strain_eV": 0.127, "small_cells_own_highest_level_above_the_valence_edge_eV": 0.01, "structure_before_relaxing": {"cell_A": [[8.323, 0.0, 0.0], [0.0, 11.77, 0.0], [0.0, 0.0, 8.578]], "symbols": ["Zn", "S", "Zn", "Te", "Zn", "Te", "Zn", "S", "Zn", "Te", "Zn", "Te", "Zn", "Te", "Zn", "Te", "Zn", "Te", "Zn", "Te", "Zn", "Te", "Zn", "Te", "Zn", "Te", "Zn", "Te", "Zn", "Te", "Zn", "Te"], "positions_A": [[0.0, 0.0, 1.072], [0.0, 1.471, 3.217], [2.081, 2.942, 3.217], [2.081, 4.414, 1.072], [0.0, 0.0, 5.361], [0.0, 1.471, 7.505], [2.081, 2.942, 7.505], [2.081, 4.414, 5.361], [0.0, 5.885, 1.072], [0.0, 7.356, 3.217], [2.081, 8.828, 3.217], [2.081, 10.299, 1.072], [0.0, 5.885, 5.361], [0.0, 7.356, 7.505], [2.081, 8.828, 7.505], [2.081, 10.299, 5.361], [4.161, 0.0, 1.072], [4.161, 1.471, 3.217], [6.242, 2.942, 3.217], [6.242, 4.414, 1.072], [4.161, 0.0, 5.361], [4.161, 1.471, 7.505], [6.242, 2.942, 7.505], [6.242, 4.414, 5.361], [4.161, 5.885, 1.072], [4.161, 7.356, 3.217], [6.242, 8.828, 3.217], [6.242, 10.299, 1.072], [4.161, 5.885, 5.361], [4.161, 7.356, 7.505], [6.242, 8.828, 7.505], [6.242, 10.299, 5.361]]}, "structure_after_relaxing": {"cell_A": [[8.323, 0.0, 0.0], [0.0, 11.77, 0.0], [0.0, 0.0, 8.606]], "symbols": ["Zn", "S", "Zn", "Te", "Zn", "Te", "Zn", "S", "Zn", "Te", "Zn", "Te", "Zn", "Te", "Zn", "Te", "Zn", "Te", "Zn", "Te", "Zn", "Te", "Zn", "Te", "Zn", "Te", "Zn", "Te", "Zn", "Te", "Zn", "Te"], "positions_A": [[0.022, 0.197, 1.251], [0.041, 1.518, 3.251], [1.94, 2.967, 3.373], [2.06, 4.325, 1.087], [0.009, 0.167, 5.194], [0.028, 1.464, 7.505], [2.052, 3.082, 7.352], [2.043, 4.349, 5.345], [0.019, 5.895, 1.07], [0.022, 7.294, 3.254], [2.084, 8.849, 3.24], [2.044, 10.327, 1.109], [0.15, 5.758, 5.37], [0.021, 7.292, 7.495], [2.057, 8.881, 7.541], [2.054, 10.331, 5.365], [4.138, 0.062, 1.078], [4.137, 1.512, 3.249], [6.406, 2.823, 3.248], [6.265, 4.355, 1.12], [4.175, 0.027, 5.372], [4.129, 1.506, 7.506], [6.26, 2.965, 7.539], [6.257, 4.362, 5.357], [4.143, 5.863, 1.09], [4.132, 7.28, 3.265], [6.231, 8.803, 3.243], [6.271, 10.332, 1.103], [3.987, 5.715, 5.367], [4.141, 7.3, 7.501], [6.266, 8.855, 7.515], [6.286, 10.324, 5.35]]}}, "second_layer": {"material": "GaP0.3125Sb0.6875", "cell": "one special quasirandom structure of 32 atoms", "unstrained_a_by_Vegards_law_A": 5.898, "mean_strain_in_plane_percent": -0.22, "strain_along_growth_axis_percent": 0.17, "mean_tensile_stress_in_plane_GPa": -0.3, "mean_bond_lengths_A": {"Ga–P": 2.42, "Ga–Sb": 2.617}, "band_gap_eV": {"HSE06": 1.01, "HSE06 with spin–orbit coupling": 0.833}, "HSE06_valleys_above_conduction_edge_eV": {"Γ": [0.0], "L": [0.2, 0.21, 0.15, 0.17], "Δ": [0.44, 0.44, 0.31], "X": [0.54, 0.53, 0.35]}, "splitting_of_top_two_valence_bands_from_its_parents_under_this_strain_eV": 0.018, "small_cells_own_highest_level_above_the_valence_edge_eV": 0.037, "structure_before_relaxing": {"cell_A": [[8.323, 0.0, 0.0], [0.0, 11.77, 0.0], [0.0, 0.0, 8.352]], "symbols": ["Ga", "P", "Ga", "P", "Ga", "Sb", "Ga", "Sb", "Ga", "Sb", "Ga", "Sb", "Ga", "Sb", "Ga", "Sb", "Ga", "Sb", "Ga", "P", "Ga", "Sb", "Ga", "P", "Ga", "P", "Ga", "Sb", "Ga", "Sb", "Ga", "Sb"], "positions_A": [[0.0, 0.0, 1.044], [0.0, 1.471, 3.132], [2.081, 2.942, 3.132], [2.081, 4.414, 1.044], [0.0, 0.0, 5.22], [0.0, 1.471, 7.308], [2.081, 2.942, 7.308], [2.081, 4.414, 5.22], [0.0, 5.885, 1.044], [0.0, 7.356, 3.132], [2.081, 8.828, 3.132], [2.081, 10.299, 1.044], [0.0, 5.885, 5.22], [0.0, 7.356, 7.308], [2.081, 8.828, 7.308], [2.081, 10.299, 5.22], [4.161, 0.0, 1.044], [4.161, 1.471, 3.132], [6.242, 2.942, 3.132], [6.242, 4.414, 1.044], [4.161, 0.0, 5.22], [4.161, 1.471, 7.308], [6.242, 2.942, 7.308], [6.242, 4.414, 5.22], [4.161, 5.885, 1.044], [4.161, 7.356, 3.132], [6.242, 8.828, 3.132], [6.242, 10.299, 1.044], [4.161, 5.885, 5.22], [4.161, 7.356, 7.308], [6.242, 8.828, 7.308], [6.242, 10.299, 5.22]]}, "structure_after_relaxing": {"cell_A": [[8.323, 0.0, 0.0], [0.0, 11.77, 0.0], [0.0, 0.0, 8.355]], "symbols": ["Ga", "P", "Ga", "P", "Ga", "Sb", "Ga", "Sb", "Ga", "Sb", "Ga", "Sb", "Ga", "Sb", "Ga", "Sb", "Ga", "Sb", "Ga", "P", "Ga", "Sb", "Ga", "P", "Ga", "P", "Ga", "Sb", "Ga", "Sb", "Ga", "Sb"], "positions_A": [[-0.02, 0.134, 1.213], [-0.028, 1.603, 3.099], [1.942, 2.958, 3.008], [2.074, 4.418, 1.113], [0.002, 0.169, 5.035], [-0.016, 1.572, 7.327], [2.092, 3.105, 7.482], [2.077, 4.41, 5.197], [-0.006, 5.664, 1.067], [-0.013, 7.257, 3.118], [2.248, 8.624, 3.134], [2.075, 10.285, 1.096], [-0.153, 5.762, 5.216], [-0.024, 7.237, 7.337], [2.059, 8.793, 7.303], [2.077, 10.296, 5.162], [4.179, 0.03, 1.043], [4.168, 1.58, 3.105], [6.353, 3.055, 3.118], [6.25, 4.412, 1.086], [4.156, 0.077, 5.219], [4.182, 1.588, 7.337], [6.234, 3.195, 7.317], [6.238, 4.404, 5.174], [4.176, 5.748, 1.184], [4.198, 7.213, 3.111], [6.095, 8.66, 3.108], [6.251, 10.296, 1.1], [4.301, 5.838, 5.07], [4.19, 7.255, 7.32], [6.268, 8.838, 7.326], [6.246, 10.304, 5.161]]}}, "superlattice_before_relaxing": {"cell_A": [[8.323, 0.0, 0.0], [0.0, 11.77, 0.0], [0.0, 0.0, 33.924]], "symbols": ["Zn", "S", "Zn", "Te", "Zn", "Te", "Zn", "S", "Zn", "Te", "Zn", "Te", "Zn", "Te", "Zn", "Te", "Zn", "Te", "Zn", "Te", "Zn", "Te", "Zn", "Te", "Zn", "Te", "Zn", "Te", "Zn", "Te", "Zn", "Te", "Zn", "S", "Zn", "Te", "Zn", "Te", "Zn", "S", "Zn", "Te", "Zn", "Te", "Zn", "Te", "Zn", "Te", "Zn", "Te", "Zn", "Te", "Zn", "Te", "Zn", "Te", "Zn", "Te", "Zn", "Te", "Zn", "Te", "Zn", "Te", "Ga", "P", "Ga", "P", "Ga", "Sb", "Ga", "Sb", "Ga", "Sb", "Ga", "Sb", "Ga", "Sb", "Ga", "Sb", "Ga", "Sb", "Ga", "P", "Ga", "Sb", "Ga", "P", "Ga", "P", "Ga", "Sb", "Ga", "Sb", "Ga", "Sb", "Ga", "P", "Ga", "P", "Ga", "Sb", "Ga", "Sb", "Ga", "Sb", "Ga", "Sb", "Ga", "Sb", "Ga", "Sb", "Ga", "Sb", "Ga", "P", "Ga", "Sb", "Ga", "P", "Ga", "P", "Ga", "Sb", "Ga", "Sb", "Ga", "Sb"], "positions_A": [[0.022, 0.197, 1.251], [0.041, 1.518, 3.251], [1.94, 2.967, 3.373], [2.06, 4.325, 1.087], [0.009, 0.167, 5.194], [0.028, 1.464, 7.505], [2.052, 3.082, 7.352], [2.043, 4.349, 5.345], [0.019, 5.895, 1.07], [0.022, 7.294, 3.254], [2.084, 8.849, 3.24], [2.044, 10.327, 1.109], [0.15, 5.758, 5.37], [0.021, 7.292, 7.495], [2.057, 8.881, 7.541], [2.054, 10.331, 5.365], [4.138, 0.062, 1.078], [4.137, 1.512, 3.249], [6.406, 2.823, 3.248], [6.265, 4.355, 1.12], [4.175, 0.027, 5.372], [4.129, 1.506, 7.506], [6.26, 2.965, 7.539], [6.257, 4.362, 5.357], [4.143, 5.863, 1.09], [4.132, 7.28, 3.265], [6.231, 8.803, 3.243], [6.271, 10.332, 1.103], [3.987, 5.715, 5.367], [4.141, 7.3, 7.501], [6.266, 8.855, 7.515], [6.286, 10.324, 5.35], [0.022, 0.197, 9.857], [0.041, 1.518, 11.857], [1.94, 2.967, 11.98], [2.06, 4.325, 9.694], [0.009, 0.167, 13.8], [0.028, 1.464, 16.111], [2.052, 3.082, 15.959], [2.043, 4.349, 13.951], [0.019, 5.895, 9.677], [0.022, 7.294, 11.861], [2.084, 8.849, 11.847], [2.044, 10.327, 9.715], [0.15, 5.758, 13.977], [0.021, 7.292, 16.101], [2.057, 8.881, 16.148], [2.054, 10.331, 13.972], [4.138, 0.062, 9.684], [4.137, 1.512, 11.856], [6.406, 2.823, 11.854], [6.265, 4.355, 9.726], [4.175, 0.027, 13.978], [4.129, 1.506, 16.113], [6.26, 2.965, 16.146], [6.257, 4.362, 13.963], [4.143, 5.863, 9.696], [4.132, 7.28, 11.872], [6.231, 8.803, 11.85], [6.271, 10.332, 9.71], [3.987, 5.715, 13.973], [4.141, 7.3, 16.108], [6.266, 8.855, 16.121], [6.286, 10.324, 13.956], [8.302, 0.134, 18.426], [8.295, 1.603, 20.312], [1.942, 2.958, 20.221], [2.074, 4.418, 18.326], [0.002, 0.169, 22.248], [8.306, 1.572, 24.54], [2.092, 3.105, 24.695], [2.077, 4.41, 22.41], [8.316, 5.664, 18.28], [8.309, 7.257, 20.331], [2.248, 8.624, 20.347], [2.075, 10.285, 18.309], [8.17, 5.762, 22.429], [8.298, 7.237, 24.55], [2.059, 8.793, 24.516], [2.077, 10.296, 22.375], [4.179, 0.03, 18.256], [4.168, 1.58, 20.318], [6.353, 3.055, 20.331], [6.25, 4.412, 18.299], [4.156, 0.077, 22.432], [4.182, 1.588, 24.55], [6.234, 3.195, 24.53], [6.238, 4.404, 22.387], [4.176, 5.748, 18.397], [4.198, 7.213, 20.324], [6.095, 8.66, 20.321], [6.251, 10.296, 18.313], [4.301, 5.838, 22.283], [4.19, 7.255, 24.533], [6.268, 8.838, 24.539], [6.246, 10.304, 22.374], [8.302, 0.134, 26.781], [8.295, 1.603, 28.667], [1.942, 2.958, 28.577], [2.074, 4.418, 26.681], [0.002, 0.169, 30.603], [8.306, 1.572, 32.895], [2.092, 3.105, 33.05], [2.077, 4.41, 30.766], [8.316, 5.664, 26.635], [8.309, 7.257, 28.687], [2.248, 8.624, 28.703], [2.075, 10.285, 26.665], [8.17, 5.762, 30.784], [8.298, 7.237, 32.906], [2.059, 8.793, 32.871], [2.077, 10.296, 30.73], [4.179, 0.03, 26.611], [4.168, 1.58, 28.674], [6.353, 3.055, 28.686], [6.25, 4.412, 26.655], [4.156, 0.077, 30.787], [4.182, 1.588, 32.905], [6.234, 3.195, 32.886], [6.238, 4.404, 30.742], [4.176, 5.748, 26.753], [4.198, 7.213, 28.68], [6.095, 8.66, 28.677], [6.251, 10.296, 26.669], [4.301, 5.838, 30.638], [4.19, 7.255, 32.888], [6.268, 8.838, 32.895], [6.246, 10.304, 30.73]]}, "superlattice_after_relaxing": {"cell_A": [[8.323, 0.0, 0.0], [0.0, 11.77, 0.0], [0.0, 0.0, 33.924]], "symbols": ["Zn", "S", "Zn", "Te", "Zn", "Te", "Zn", "S", "Zn", "Te", "Zn", "Te", "Zn", "Te", "Zn", "Te", "Zn", "Te", "Zn", "Te", "Zn", "Te", "Zn", "Te", "Zn", "Te", "Zn", "Te", "Zn", "Te", "Zn", "Te", "Zn", "S", "Zn", "Te", "Zn", "Te", "Zn", "S", "Zn", "Te", "Zn", "Te", "Zn", "Te", "Zn", "Te", "Zn", "Te", "Zn", "Te", "Zn", "Te", "Zn", "Te", "Zn", "Te", "Zn", "Te", "Zn", "Te", "Zn", "Te", "Ga", "P", "Ga", "P", "Ga", "Sb", "Ga", "Sb", "Ga", "Sb", "Ga", "Sb", "Ga", "Sb", "Ga", "Sb", "Ga", "Sb", "Ga", "P", "Ga", "Sb", "Ga", "P", "Ga", "P", "Ga", "Sb", "Ga", "Sb", "Ga", "Sb", "Ga", "P", "Ga", "P", "Ga", "Sb", "Ga", "Sb", "Ga", "Sb", "Ga", "Sb", "Ga", "Sb", "Ga", "Sb", "Ga", "Sb", "Ga", "P", "Ga", "Sb", "Ga", "P", "Ga", "P", "Ga", "Sb", "Ga", "Sb", "Ga", "Sb"], "positions_A": [[-0.016, 0.218, 1.22], [0.038, 1.463, 3.291], [1.932, 2.908, 3.457], [2.039, 4.3, 1.188], [0.008, 0.11, 5.237], [0.03, 1.409, 7.552], [2.055, 3.026, 7.42], [2.049, 4.29, 5.415], [-0.022, 5.876, 1.11], [0.031, 7.218, 3.328], [2.084, 8.792, 3.226], [2.044, 10.319, 1.105], [0.153, 5.686, 5.439], [0.018, 7.227, 7.549], [2.056, 8.816, 7.551], [2.052, 10.265, 5.371], [4.173, 0.055, 1.119], [4.124, 1.456, 3.317], [6.395, 2.753, 3.226], [6.251, 4.289, 1.049], [4.17, -0.035, 5.432], [4.132, 1.454, 7.554], [6.265, 2.914, 7.557], [6.258, 4.299, 5.351], [4.144, 5.839, 1.032], [4.117, 7.194, 3.275], [6.225, 8.689, 3.332], [6.273, 10.298, 1.248], [3.989, 5.66, 5.405], [4.141, 7.236, 7.545], [6.265, 8.79, 7.551], [6.282, 10.265, 5.396], [0.026, 0.14, 9.915], [0.042, 1.457, 11.92], [1.944, 2.894, 12.049], [2.06, 4.268, 9.764], [0.014, 0.153, 13.903], [0.027, 1.553, 16.192], [2.065, 3.243, 16.209], [2.051, 4.266, 14.012], [0.017, 5.835, 9.734], [0.023, 7.254, 11.901], [2.093, 8.806, 11.875], [2.046, 10.267, 9.732], [0.157, 5.65, 13.954], [0.032, 7.154, 16.087], [2.052, 8.803, 16.175], [2.056, 10.287, 14.012], [4.14, 0.003, 9.723], [4.137, 1.444, 11.894], [6.4, 2.76, 11.921], [6.264, 4.29, 9.774], [4.18, -0.006, 14.041], [4.135, 1.594, 16.111], [6.251, 3.104, 16.466], [6.269, 4.26, 14.066], [4.145, 5.811, 9.756], [4.141, 7.229, 11.939], [6.233, 8.769, 11.869], [6.274, 10.281, 9.732], [4.003, 5.603, 14.006], [4.137, 7.171, 16.163], [6.275, 8.733, 16.088], [6.293, 10.283, 13.978], [8.311, 0.1, 18.464], [8.295, 1.655, 20.277], [1.952, 3.004, 20.143], [2.079, 4.454, 18.242], [0.006, 0.22, 22.21], [8.307, 1.624, 24.493], [2.089, 3.163, 24.629], [2.078, 4.465, 22.339], [8.331, 5.686, 18.307], [8.303, 7.36, 20.286], [2.256, 8.7, 20.324], [2.075, 10.297, 18.258], [8.175, 5.833, 22.373], [8.303, 7.303, 24.506], [2.06, 8.862, 24.492], [2.08, 10.357, 22.354], [4.165, 0.035, 18.225], [4.184, 1.632, 20.259], [6.36, 3.122, 20.362], [6.252, 4.461, 18.378], [4.156, 0.138, 22.386], [4.183, 1.647, 24.506], [6.239, 3.249, 24.495], [6.243, 4.471, 22.384], [4.162, 5.75, 18.461], [4.202, 7.294, 20.304], [6.083, 8.771, 20.239], [6.247, 10.295, 18.136], [4.303, 5.901, 22.253], [4.191, 7.327, 24.492], [6.275, 8.907, 24.5], [6.244, 10.368, 22.327], [8.306, 0.196, 26.738], [8.3, 1.673, 28.611], [1.942, 3.042, 28.517], [2.073, 4.479, 26.611], [-0.003, 0.197, 30.515], [8.271, 1.487, 32.83], [2.08, 2.938, 32.804], [2.073, 4.496, 30.712], [8.317, 5.727, 26.591], [8.313, 7.299, 28.661], [2.25, 8.665, 28.663], [2.076, 10.347, 26.642], [8.166, 5.863, 30.81], [8.274, 7.344, 32.952], [2.051, 8.842, 32.789], [2.075, 10.356, 30.669], [4.176, 0.097, 26.581], [4.166, 1.654, 28.645], [6.357, 3.122, 28.597], [6.251, 4.475, 26.591], [4.153, 0.123, 30.744], [4.213, 1.512, 32.921], [6.239, 3.091, 32.555], [6.241, 4.494, 30.621], [4.175, 5.804, 26.69], [4.195, 7.26, 28.618], [6.096, 8.698, 28.647], [6.251, 10.357, 26.644], [4.3, 5.933, 30.601], [4.196, 7.353, 32.847], [6.257, 8.944, 32.882], [6.24, 10.362, 30.685]]}, "run_times": ["r²SCAN+rVV10 relaxation of a strained layer in VASP, 2 runs (32 atoms): 2,627 to 3,825 s each on 16 vCPUs (AMD EPYC).", "r²SCAN and HSE06 levels of a strained layer in VASP, 2 runs (32 atoms): 2,808 to 3,390 s each on 16 vCPUs (AMD EPYC).", "r²SCAN levels of a strained layer, without and with spin–orbit coupling, in VASP, 2 runs (32 atoms): 775 to 924 s each on 16 vCPUs (AMD EPYC).", "r²SCAN relaxation of the superlattice in VASP (128 atoms): 2,961 s on 60 vCPUs (AMD EPYC)."]}